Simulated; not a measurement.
{"material": "amorphous SiO₂/largely crystalline HfO₂ with an oxide layer of 75% Dy and 25% B", "family": "dipole layers between amorphous silica and largely crystalline hafnia", "design": {"dopant": "Dy", "codopant": "B", "share": 25}, "added_cations_1e14_per_cm2": {"B": 1.81, "Dy": 5.44}, "method": "Learned potentials made this structure. NEP89 quenched the two films, and PET-MAD relaxed them, and then, with every mass set to 25 u, melted the middle of the stack at 5000 K, held it at 3200 K for 4.5 ps, cooled it to 1400 K in 9 ps and then to 100 K, and relaxed it. r²SCAN in our DFT code at 500 eV (PAW, Γ point, dipole correction) then relaxed it for up to 12 steps, towards 0.12 eV/Å. Atoms tagged 0 stayed where the potentials put them, and those tagged 2 moved as one body. The undoped stacks' and crystalline oxides' values were calculated beforehand in our DFT code, with the same PAW files. A threshold shift is the vacuum step of a blank, which is the same stack with a layer of HfO₂, less this stack's. The learned potential is poor for open 4f shells, so it melted Y in place of Dy, and only the DFT relaxation tells the two apart. There Dy is trivalent, with its 4f electrons held in the core, so their levels are left out of the gap.", "check_against_measurements": "This method missed its check: for six elements, differences between mean shifts were 0.32 V off, where 0.25 was allowed and predicting no change gives 0.44. That supports a large change's direction, and not its size. The other quantities are unchecked. No measured shift was compared for B. Measured with Dy alone, in other stacks: about −0.25 V from a 1 nm cap, of which an unknown share reached the interface (Van Elshocht et al., Journal of Vacuum Science and Technology B 27, 209, 2009).", "limits": "There is no silicon channel, gate metal or fixed charge, and the layer was put at the interface by hand. The potentials have no explicit long-range electrostatics. PET-MAD's energies favour large dipoles more than r²SCAN's do, so it probably exaggerates differences between layers. The slab's free faces can set its gap. The melt's height is fixed by an assumed volume for each oxide, which the added thickness mostly repeats.", "note": "This is one small glass. Its step scatters from glass to glass by 0.6 to 1.2 V, depending on the layer, so only the mean of many is a prediction. A state's shares are as our DFT code divides it among the atoms, and another division would give other shares.", "caution": "Some of these results are doubtful; see the notes after them.", "zero_of_the_shifts": "The blank only adds HfO₂ to HfO₂, which should shift nothing, yet its vacuum step lies 0.26 ± 0.05 V from that of the stack with no layer, for an unknown cause. So the zero of these shifts is unsure by about that much, and those from the blank were mostly more negative than the measured ones. This layer's mean shift is negative from the blank and positive from the stack with no layer, so the calculation doesn't show which way it moves a threshold.", "threshold_shift_of_all_cells_V": {"mean": -0.259, "standard_error": 0.069, "cells": 128, "mean_from_the_stack_with_no_layer": 0.006}, "r2SCAN": {"vacuum_step_hafnia_less_silica_eV": 0.061, "slab_gap_eV": 4.054, "highest_filled_state_shares": {"O": 0.95, "Si": 0.0, "Hf": 0.03, "B": 0.0, "Dy": 0.02}, "lowest_empty_state_shares": {"O": 0.7, "Si": 0.26, "Hf": 0.01, "B": 0.0, "Dy": 0.02}, "threshold_shift_V": -1.457, "largest_force_left_eV_per_angstrom": 0.296, "dopants": {"B": {"effective_coordination_number": 2.98, "oxygen_bond_angstrom": 1.375, "share_of_its_oxygens_on_Si": 0.17, "share_of_its_oxygens_on_Hf": 0.67}, "Dy": {"effective_coordination_number": 5.3, "oxygen_bond_angstrom": 2.243, "share_of_its_oxygens_on_Si": 0.23, "share_of_its_oxygens_on_Hf": 0.77}}, "Si_O_Si_bridges": 45, "oxygens_on_one_Si": 6, "O_O_bonds": 0}, "structure_from_the_learned_potentials": {"cell_angstrom": [10.5, 10.5, 29.0], "elements": "O O Si O Si O O O O O Si Si O O O O O O O Si O O Si O O O O O Si O O O O Si O Si O Si O O Si O O O Si O O O Si O Si Si Si Si Si O O O O O O O O O Si Si Si Si O Si O Si O O O Hf O O O O O O O Hf Hf O O O O O Hf Hf O O O O O O Hf Hf O O Hf O Hf O O Hf Hf O Hf Hf O O Hf O Hf O O Hf O O O O O O Hf O Hf O O Hf O O O Hf O Hf Hf O O Hf Hf O B B O Dy Dy O O Dy O O O Dy O O O O Dy O O Dy", "tags": "11101100100001111100010011001010101110101001101101000000001100000111111121221212111222211121221111211111122112211222122221212222112211121122211211111111111111111111", "positions_angstrom": [[2.276, 3.887, 12.076], [10.232, 4.696, 9.467], [2.384, 0.617, 9.417], [2.556, 7.418, 8.648], [0.807, 4.258, 12.766], [8.824, 9.578, 14.669], [2.048, 0.667, 7.821], [3.734, 3.728, 5.887], [1.627, 9.666, 9.749], [0.396, 8.59, 7.603], [4.088, 7.032, 8.298], [5.14, 9.681, 6.769], [4.251, 5.845, 7.21], [2.742, 6.152, 13.998], [5.148, 10.108, 11.926], [7.999, 3.866, 12.399], [0.252, 7.301, 9.916], [0.28, 5.52, 11.917], [7.866, 5.01, 7.498], [4.957, 4.532, 6.572], [5.914, 10.472, 7.97], [8.214, 0.023, 9.222], [1.022, 4.642, 8.461], [4.654, 8.32, 7.508], [6.336, 1.513, 10.394], [6.45, 8.79, 10.139], [7.579, 8.41, 7.799], [7.849, 2.363, 8.238], [8.9, 2.542, 12.285], [9.134, 9.117, 5.727], [10.435, 2.92, 12.652], [1.551, 3.405, 7.549], [6.836, 4.356, 9.797], [1.189, 8.236, 8.952], [7.725, 9.655, 12.263], [10.055, 5.955, 10.522], [5.882, 7.859, 12.84], [7.139, 3.821, 8.318], [4.308, 3.944, 10.612], [9.204, 5.132, 5.355], [2.7, 3.574, 10.512], [6.347, 9.361, 5.693], [3.873, 10.435, 6.096], [2.236, 4.784, 9.531], [6.303, 8.979, 11.788], [7.524, 7.031, 5.612], [6.035, 5.42, 11.83], [2.028, 2.153, 10.057], [2.306, 0.413, 6.237], [3.907, 0.633, 9.974], [7.704, 5.474, 5.95], [7.001, 9.549, 8.793], [0.225, 5.644, 5.743], [2.143, 3.384, 6.007], [7.676, 8.526, 6.174], [5.615, 3.677, 7.789], [6.231, 4.824, 5.543], [2.024, 1.841, 5.504], [4.889, 6.38, 9.585], [8.889, 2.046, 10.739], [0.423, 7.21, 5.287], [0.58, 5.734, 7.337], [1.295, 9.807, 5.572], [1.266, 4.502, 5.178], [0.193, 8.676, 6.012], [5.486, 5.065, 10.325], [7.713, 5.454, 12.191], [7.806, 1.51, 9.678], [8.492, 6.102, 10.89], [7.886, 10.431, 13.688], [4.623, 1.986, 12.449], [4.977, 1.019, 11.183], [9.163, 6.848, 21.987], [3.407, 10.354, 14.436], [7.413, 9.601, 23.76], [5.666, 8.312, 23.381], [7.483, 0.272, 20.204], [2.167, 4.328, 21.797], [4.539, 3.246, 14.791], [3.917, 1.918, 23.819], [8.107, 6.241, 13.484], [4.252, 8.263, 19.584], [2.176, 2.584, 18.071], [9.169, 3.07, 23.385], [0.414, 0.484, 22.286], [5.671, 4.32, 21.8], [0.419, 1.918, 23.814], [7.495, 5.385, 16.303], [0.426, 10.389, 20.073], [5.858, 2.779, 18.346], [9.164, 8.313, 23.379], [8.941, 9.315, 19.638], [3.91, 9.602, 23.755], [7.414, 7.161, 23.807], [3.936, 0.265, 20.16], [5.167, 5.185, 17.809], [0.51, 5.732, 19.898], [6.822, 2.351, 15.924], [7.415, 5.729, 22.281], [7.274, 1.458, 17.637], [10.455, 0.831, 16.46], [10.134, 8.317, 18.28], [3.891, 6.766, 18.238], [4.092, 1.416, 16.407], [0.701, 6.549, 17.97], [3.912, 7.163, 23.807], [3.915, 4.358, 23.752], [2.379, 9.432, 19.662], [9.814, 9.364, 16.392], [0.41, 9.604, 23.751], [3.913, 5.732, 22.281], [5.882, 4.165, 16.156], [7.258, 5.214, 20.128], [7.419, 1.916, 23.822], [3.915, 0.484, 22.293], [0.416, 4.359, 23.748], [3.98, 1.548, 18.437], [5.669, 9.571, 21.802], [2.166, 6.851, 21.983], [5.669, 3.067, 23.387], [2.168, 1.599, 21.998], [2.403, 0.088, 18.08], [5.664, 6.845, 21.99], [1.221, 9.151, 15.789], [2.162, 9.574, 21.797], [9.167, 4.324, 21.797], [2.168, 3.07, 23.383], [5.668, 1.595, 22.005], [4.883, 1.21, 14.526], [8.593, 10.316, 17.868], [9.166, 1.599, 22.001], [7.416, 0.482, 22.294], [7.338, 8.198, 19.56], [0.454, 3.106, 19.96], [3.948, 5.581, 20.131], [2.164, 8.315, 23.376], [2.133, 7.862, 18.468], [5.512, 4.316, 19.673], [0.414, 5.734, 22.275], [7.419, 4.357, 23.755], [9.159, 9.574, 21.8], [5.846, 9.487, 19.722], [2.167, 4.052, 19.612], [0.415, 7.163, 23.803], [8.531, 6.146, 16.739], [1.675, 5.736, 14.785], [5.69, 0.177, 18.132], [2.026, 0.718, 15.96], [9.171, 4.365, 19.547], [9.428, 5.588, 17.631], [6.459, 0.001, 14.458], [4.301, 4.62, 13.247], [8.422, 1.42, 13.32], [2.365, 5.347, 18.037], [3.899, 2.996, 19.928], [6.844, 7.263, 14.78], [8.714, 2.556, 18.427], [1.002, 4.597, 14.332], [5.504, 5.551, 14.73], [8.649, 7.428, 16.256], [0.212, 1.519, 18.547], [4.391, 7.663, 16.531], [1.329, 6.438, 15.882], [2.994, 8.162, 15.043]]}, "structure_after_r2SCAN": {"cell_angstrom": [10.5, 10.5, 29.0], "elements": "O O Si O Si O O O O O Si Si O O O O O O O Si O O Si O O O O O Si O O O O Si O Si O Si O O Si O O O Si O O O Si O Si Si Si Si Si O O O O O O O O O Si Si Si Si O Si O Si O O O Hf O O O O O O O Hf Hf O O O O O Hf Hf O O O O O O Hf Hf O O Hf O Hf O O Hf Hf O Hf Hf O O Hf O Hf O O Hf O O O O O O Hf O Hf O O Hf O O O Hf O Hf Hf O O Hf Hf O B B O Dy Dy O O Dy O O O Dy O O O O Dy O O Dy", "tags": "11101100100001111100010011001010101110101001101101000000001100000111111121221212111222211121221111211111122112211222122221212222112211121122211211111111111111111111", "positions_angstrom": [[2.276, 3.804, 12.03], [10.234, 4.669, 9.449], [2.426, 0.585, 9.419], [2.556, 7.418, 8.648], [0.835, 4.231, 12.726], [9.537, 9.799, 14.246], [2.048, 0.667, 7.821], [3.734, 3.728, 5.887], [1.632, 9.658, 9.743], [0.396, 8.59, 7.603], [4.088, 7.032, 8.298], [5.14, 9.681, 6.769], [4.251, 5.845, 7.21], [2.962, 6.03, 13.735], [5.58, 10.417, 12.053], [7.979, 3.934, 12.436], [0.262, 7.289, 9.898], [0.3, 5.498, 11.878], [7.866, 5.01, 7.498], [4.957, 4.532, 6.572], [5.914, 10.472, 7.97], [8.211, 0.02, 9.256], [1.022, 4.642, 8.461], [4.654, 8.32, 7.508], [6.321, 1.631, 10.234], [6.378, 8.844, 10.147], [7.579, 8.41, 7.799], [7.849, 2.363, 8.238], [8.858, 2.594, 12.234], [9.134, 9.117, 5.727], [10.384, 2.935, 12.661], [1.551, 3.405, 7.549], [6.842, 4.388, 9.778], [1.189, 8.236, 8.952], [7.884, 9.324, 12.252], [10.067, 5.939, 10.498], [5.609, 8.001, 12.862], [7.139, 3.821, 8.318], [4.329, 4.009, 10.552], [9.204, 5.132, 5.355], [2.739, 3.581, 10.484], [6.347, 9.361, 5.693], [3.873, 10.435, 6.096], [2.24, 4.792, 9.518], [6.344, 8.981, 11.819], [7.524, 7.031, 5.612], [6.055, 5.506, 11.78], [2.138, 2.14, 9.996], [2.306, 0.413, 6.237], [3.937, 0.49, 10.046], [7.704, 5.474, 5.95], [7.001, 9.549, 8.793], [0.225, 5.644, 5.743], [2.143, 3.384, 6.007], [7.676, 8.526, 6.174], [5.615, 3.677, 7.789], [6.231, 4.824, 5.543], [2.024, 1.841, 5.504], [4.917, 6.437, 9.568], [8.899, 2.171, 10.662], [0.423, 7.21, 5.287], [0.58, 5.734, 7.337], [1.295, 9.807, 5.572], [1.266, 4.502, 5.178], [0.193, 8.676, 6.012], [5.507, 5.12, 10.298], [7.721, 5.531, 12.147], [7.831, 1.534, 9.65], [8.499, 6.081, 10.796], [8.202, 10.282, 13.545], [4.65, 2.133, 12.3], [5.05, 1.118, 11.115], [9.684, 6.833, 21.646], [3.834, 10.329, 14.077], [7.935, 9.586, 23.419], [6.187, 8.297, 23.039], [8.019, 0.277, 19.864], [2.689, 4.314, 21.456], [5.046, 3.075, 14.66], [4.438, 1.903, 23.478], [8.115, 6.496, 13.303], [4.79, 8.276, 19.155], [2.745, 2.604, 17.697], [9.691, 3.055, 23.044], [0.936, 0.47, 21.945], [6.192, 4.305, 21.459], [0.94, 1.904, 23.473], [7.913, 5.469, 15.99], [0.942, 10.401, 19.746], [6.345, 2.846, 17.916], [9.685, 8.298, 23.038], [9.469, 9.345, 19.295], [4.432, 9.588, 23.414], [7.936, 7.146, 23.466], [4.452, 0.252, 19.826], [5.696, 5.26, 17.497], [1.018, 5.741, 19.576], [7.437, 2.346, 15.605], [7.936, 5.714, 21.939], [7.818, 1.465, 17.322], [10.984, 0.857, 16.132], [10.654, 8.372, 17.916], [4.359, 6.774, 17.864], [4.67, 1.153, 16.12], [1.161, 6.587, 17.682], [4.434, 7.148, 23.465], [4.436, 4.343, 23.411], [2.885, 9.437, 19.339], [10.33, 9.408, 16.031], [0.932, 9.589, 23.41], [4.435, 5.717, 21.939], [6.398, 4.108, 15.906], [7.767, 5.212, 19.791], [7.94, 1.901, 23.48], [4.437, 0.47, 21.951], [0.938, 4.344, 23.407], [4.504, 1.527, 18.138], [6.19, 9.556, 21.461], [2.687, 6.836, 21.641], [6.191, 3.052, 23.046], [2.689, 1.584, 21.657], [2.869, 0.12, 17.795], [6.186, 6.83, 21.649], [1.741, 9.155, 15.439], [2.684, 9.56, 21.456], [9.689, 4.309, 21.456], [2.689, 3.055, 23.042], [6.19, 1.58, 21.664], [5.386, 1.051, 14.287], [9.136, 10.353, 17.527], [9.687, 1.584, 21.66], [7.938, 0.467, 21.952], [7.88, 8.213, 19.191], [0.993, 3.137, 19.593], [4.442, 5.594, 19.772], [2.685, 8.3, 23.035], [2.617, 7.864, 18.178], [6.021, 4.346, 19.329], [0.936, 5.719, 21.934], [7.941, 4.342, 23.414], [9.68, 9.559, 21.459], [6.382, 9.467, 19.405], [2.701, 4.068, 19.253], [0.937, 7.148, 23.461], [8.915, 6.288, 16.433], [1.903, 5.74, 14.575], [6.247, 0.22, 17.874], [2.55, 0.673, 15.659], [9.682, 4.395, 19.2], [9.826, 5.75, 17.328], [6.921, -0.34, 14.559], [4.48, 4.447, 13.181], [8.218, 1.355, 13.029], [2.847, 5.365, 17.664], [4.436, 2.998, 19.59], [6.878, 7.337, 14.81], [9.24, 2.574, 18.116], [1.121, 4.618, 14.259], [5.758, 5.465, 14.551], [8.926, 7.586, 15.967], [0.753, 1.53, 18.215], [4.825, 7.67, 16.096], [1.641, 6.536, 15.62], [3.45, 8.135, 14.529]]}, "notes_on_the_results": {"known_limit": "Where our DFT code holds a lanthanide's 4f shell in the core, it uses pslibrary's PAW files with an added f projector. That projector was set by agreement with VASP, so a repeat in VASP isn't wholly independent. "}, "run_times": ["melt and quench of 2 cells with the learned potential PET-MAD, 64 runs (164 atoms): 3,274 to 5,510 s each on 4 vCPUs (AMD EPYC).", "r²SCAN relaxation in our DFT code, 128 runs (164 atoms): 138 to 979 s each on 16 vCPUs (AMD EPYC, Intel Xeon).", "HSE06 single point in our DFT code, 4 runs (164 atoms): 504 to 807 s each on 16 vCPUs (AMD EPYC)."]}